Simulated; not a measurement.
{"formula": "Y6GaSb2", "space_group": "P-62m", "property": "magnetic moments under pressure", "method": {"name": "r²SCAN+rVV10, from cells of slightly less and more volume with the shape and atoms relaxed, at 0 K", "program": "dft", "known_error": "In our tests of r²SCAN on three strongly magnetic metals, the net moment's fall with pressure was within 12% of the measured one in two of them, but three times too small in YFe₂, and in 29 crystals whose d ln m/d ln V was 1 or more, another meta-GGA found no magnetic order in half, and typically differed by a factor of two in the rest."}, "notes": ["The values leave out spin–orbit coupling.", "The remaining notes are on the crystal's structure and ground state.", "r²SCAN+rVV10 can give a metal moments that are too large, or that the real one lacks, and can choose the wrong order."], "structure": {"cell": {"a": 8.138, "c": 4.34}, "sites": [["Y", "3f", 0.408, 0, 0], ["Y", "3g", 0.7565, 0, 0.5], ["Ga", "1a", 0, 0, 0], ["Sb", "2d", "1/3", "2/3", 0.5]], "relaxed_in": "r²SCAN+rVV10", "starting_structure": "a calculated one from the Alexandria database"}, "values": {"log_moment_slope_with_log_volume": 0.53, "hydrostatic_bulk_modulus_GPa": 64.2}, "ground_state": {"method": "r²SCAN+rVV10", "program": "dft", "energy_above_hull_meV_per_atom": 0, "magnetic_order": "ferromagnetic"}, "notes_on_the_results": {"notes": ["With 2% less and more volume (steps of 0.02 in ln V), and the shape and atoms relaxed, in the same magnetic order, the pressure changes by +1.33 and −1.24 GPa, which is a bulk modulus of 64.2 GPa. Each 1% of volume changes a by 0.27% and c by 0.46%.", "The integral of the spin density's size, which is 0.71 μB per atom, changes by −1.17% when squeezed and by +0.96% when stretched, so d ln m/d ln V is 0.53. The net moment changes by −0.062 and +0.049 μB per formula unit."]}, "run_times": {"this_property": ["r²SCAN+rVV10 relaxation in a fixed cell, 7 runs (9 atoms, 432 k-points, spin-polarised): from 25 s to 43 s (both of those: 2 steps) on 16 vCPUs (AMD EPYC), summing to 3.7 min."]}}